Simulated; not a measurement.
{"formula": "SrCaSi2", "space_group": "Pmc2_1", "property": "Bader charges", "method": {"name": "r²SCAN, with Bader's analysis of the density", "program": "our DFT code", "known_error": "In our tests on over 100 crystals, our DFT code's and VASP's mean charges of an element differed by 0.01 e in the median, and by about 0.3 e at most, in perchlorates, where our DFT code's match a calculation with all the electrons."}, "notes": ["A Bader charge is not an oxidation state: in a salt it's usually smaller, and in an alloy it also counts how the atoms share the space.", "Our own script averages the atoms' charges, and gives any maximum of the density on a bond between two like atoms of a non-metal or metalloid to those atoms.", "Electrons between the atoms, as in an electride, count as an atom's unless the density has a maximum there."], "caution": "The crystal's structure or ground state is in some doubt; see the notes after the results.", "structure": {"cell": {"a": 3.974, "b": 5.983, "c": 8.65}, "sites": [["Sr", "2a", 0, 0.1375, 0], ["Ca", "2b", 0.5, 0.3623, 0.362], ["Si", "2a", 0, 0.3697, 0.6445], ["Si", "2b", 0.5, 0.1517, 0.713]], "relaxed_in": "r²SCAN", "starting_structure": "a calculated one from the Alexandria database"}, "values": {"mean_charges_e": {"Sr": 1.27, "Ca": 1.34, "Si": -1.3}, "mean_basin_volumes_Å3": {"Sr": 20.6, "Ca": 16.0, "Si": 33.1}}, "ground_state": {"method": "r²SCAN", "program": "our DFT code", "energy_above_hull_meV_per_atom": 25, "magnetic_order": "none"}, "notes_on_the_results": {"notes": ["The remaining notes are on the crystal's structure and ground state.", "Another structure of this formula, one from OQMD in space group Amm2, lies 11 meV per atom below the crystal."]}, "run_times": {"this_property": ["Our DFT code, r²SCAN single point with Bader charges (8 atoms, 432 k-points): 19 s on 4 vCPUs (AMD EPYC)."]}}